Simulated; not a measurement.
{"formula": "Mg2NiAu", "space_group": "P4/mmm", "property": "Mössbauer parameters", "of": {"nucleus": "197Au"}, "method": {"name": "r²SCAN", "program": "dft", "known_error": "Those of linear gold(I) were 11 to 38% too small, and those of square-planar gold(III) up to 1.9 mm/s off, most of all where the measured one is near zero."}, "notes": ["Spin–orbit coupling is left out, which can move the gradients at and beside Au. In our tests it moved some heavy elements' by next to nothing, and Bi's in Bi₂Se₃ by over half.", "The line was fitted to shifts from −1.47 to +2.45 mm/s, so one outside that range may be further off."], "structure": {"cell": {"a": 4.305, "c": 3.376}, "sites": [["Mg", "2e", 0, 0.5, 0.5], ["Ni", "1a", 0, 0, 0], ["Au", "1c", 0.5, 0.5, 0]], "relaxed_in": "r²SCAN", "starting_structure": "a calculated one from the Alexandria database"}, "values": {"sites": {"Au": {"isomer_shift_mm_per_s": null, "quadrupole_splitting_mm_per_s": 1.62, "Vzz_1e21_V_per_m2": 15.2, "asymmetry": 0, "Vzz_axis": "along c"}}}, "ground_state": {"method": "r²SCAN", "program": "dft", "energy_above_hull_meV_per_atom": 87, "magnetic_order": "none"}, "notes_on_the_results": {"notes": ["The parameters are for atoms at rest. Velocities are for the γ ray of 77.3 keV. The splitting has the sign of eQVzz, for the ground level's tabulated quadrupole moment Q of +547 mb (Stone, IAEA, INDC(NDS)-0833, 2021).", "At Au the isomer shift comes out as +4.95 mm/s.", "By Löwdin's projections in the DFT code, Au's d orbitals hold 9.81 electrons, and dxy + dx²−y² − (dxz + dyz)/2 − dz² is −0.01, with z along the axis of Vzz. These counts move charge from anions to cations, so they compare only between sites with like neighbours, and to about 0.03 electron. A positive imbalance makes Vzz more positive, but uneven p orbitals, which aren't counted, often outweigh it.", "The isomer shift is against a source in Pt, from the density at the nucleus by a straight line that is fitted to the measured shifts of 12 sites. It misses those by nearly a fifth of their range, so the shift isn't given as a value."]}, "run_times": {"this_property": ["r²SCAN single point with electric field gradients (4 atoms, 15,548 k-points): 1.8 min on 4 vCPUs (Intel Xeon).", "r²SCAN single point with electric field gradients on a coarser k-mesh as a check (4 atoms, 6,300 k-points): 47 s on 4 vCPUs (Intel Xeon).", "r²SCAN single point (4 atoms, 3,380 k-points): 30 s on 4 vCPUs (Intel Xeon).", "Together these used 12 vCPU-minutes."]}}